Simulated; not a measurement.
{"formula": "LaBi3Mn8O20", "space_group": "Pm", "property": "orbital make-up of the electronic states", "method": {"name": "r²SCAN+U (U = 1.7 eV on Mn), with Löwdin's projections of the states", "program": "our DFT code", "known_error": "In our tests on eleven compounds of Cr to Ni, VASP's U, which acts on other orbitals than our DFT code's, gave the d states 1 to 9 points more of the valence edge, in one made the lowest empty state another band's, and moved the d states' centre up by up to 0.4 eV and the anion's p down by up to 0.6 in the five where those were compared, while another choice of orbitals often changes a share by 10 to 60% of itself."}, "notes": ["Our DFT code projects the states on free atoms' orbitals, made orthogonal by Löwdin's method, and our own script averages over energy, so counts and shares are approximate.", "A shell's centre is the mean energy of the middle 80% of its filled states, over all its element's atoms, and its marks are the means around their 10% and 90% points. Its count includes its share of the bonds, so a formally empty shell has one too.", "What a shell has below the lowest energy that is counted, as in the 2s bands of N, O and F, is left out, so its count can be short.", "Energies are from the valence-band top, and states are counted down to −12 eV, or −17 for Bi 6s. A shell may have gaps between its marks, so its centre is a mean and needn't be a level. Weight in a distant band can pull a mark far out, and the centre too.", "The U lowers the filled states of the shell that it acts on and raises the empty ones, so these figures depend on its size.", "The shares of the highest filled and the lowest empty state are means over any states that are degenerate with them. Those within 0.3 eV can differ, since a flatter band nearby can outweigh that state.", "The rest of the states lies in shells that aren't named, such as most elements' outer s, or in no orbital, as between the atoms. Most metals' empty p shells aren't projected on, so their neighbours' counts and shares take in part of that weight.", "The d shell of La is wide enough to take in part of the neighbours' states, so its weight in the filled states can be too high.", "The f shell of La is empty in the free atom, so its count is mixed in from other states, and its weight in the filled states depends much on the projection.", "These states are calculated without spin–orbit coupling, which would split Bi 6p.", "The remaining notes are on the crystal's structure and ground state.", "In our tests on oxides, the gap in r²SCAN with a U missed measured ones by 0.5 eV on average, and was about as often too wide as too narrow.", "r²SCAN+U can choose the wrong magnetic order, or give one to a crystal that really has none."], "caution": "The crystal's structure or ground state is in some doubt; see the notes after the results.", "structure": {"cell": {"a": 7.589, "b": 5.768, "c": 8.6, "beta": 90.13}, "sites": [["La", "1a", -0.0027, 0, -0.0003], ["Bi", "1a", 0.1985, 0, 0.502], ["Bi", "1a", 0.5063, 0, 0.1677], ["Bi", "1a", 0.6927, 0, 0.6623], ["Mn", "1b", 0.2694, 0.5, 0.1812], ["Mn", "1b", 0.4495, 0.5, 0.4821], ["Mn", "1b", 0.7613, 0.5, 0.9817], ["Mn", "1b", 0.9474, 0.5, 0.6824], ["Mn", "2c", 0.3573, 0.2589, 0.8337], ["Mn", "2c", 0.8572, 0.2595, 0.3335], ["O", "1a", 0.0095, 0, 0.2807], ["O", "1a", 0.2052, 0, 0.7756], ["O", "1a", 0.5122, 0, 0.8872], ["O", "1a", 0.7021, 0, 0.3877], ["O", "1b", 0.0042, 0.5, 0.2613], ["O", "1b", 0.2123, 0.5, 0.7641], ["O", "1b", 0.5057, 0.5, 0.9012], ["O", "1b", 0.7138, 0.5, 0.4037], ["O", "2c", 0.2549, 0.2525, 0.0347], ["O", "2c", 0.3588, 0.2838, 0.3325], ["O", "2c", 0.4671, 0.2526, 0.6314], ["O", "2c", 0.7487, 0.2503, 0.1308], ["O", "2c", 0.8535, 0.2851, 0.8315], ["O", "2c", 0.9692, 0.2536, 0.5332]], "relaxed_in": "r²SCAN+U (U = 1.7 eV on Mn)", "starting_structure": "a calculated one from the Materials Project"}, "values": {"filled_shells": {"La 5d": {"electrons_per_atom": 1.1, "centre_eV": -3.63, "lower_mark_eV": -5.8, "upper_mark_eV": -1.5}, "La 4f": {"electrons_per_atom": 0.2, "centre_eV": -2.58, "lower_mark_eV": -5.0, "upper_mark_eV": -0.8}, "Bi 6s": {"electrons_per_atom": 1.8, "centre_eV": -8.19, "lower_mark_eV": -10.1, "upper_mark_eV": -0.7}, "Bi 6p": {"electrons_per_atom": 1.2, "centre_eV": -4.23, "lower_mark_eV": -6.0, "upper_mark_eV": -1.8}, "Mn 3d": {"electrons_per_atom": 4.8, "centre_eV": -3.88, "lower_mark_eV": -6.0, "upper_mark_eV": -1.2}, "O 2p": {"electrons_per_atom": 5.0, "centre_eV": -3.21, "lower_mark_eV": -5.6, "upper_mark_eV": -1.0}}, "shares_within_0.3_eV_of_the_valence_band_top_percent": {"O 2p": 65, "Mn 3d": 20, "Bi 6s": 11, "Bi 6p": 1, "the rest": 3}, "shares_within_0.3_eV_of_the_conduction_band_bottom_percent": {"Mn 3d": 54, "O 2p": 33, "Bi 6p": 3, "La 5d": 1, "Bi 6s": 1, "the rest": 8}, "shares_of_the_highest_filled_state_percent": {"O 2p": 61, "Mn 3d": 22, "Bi 6s": 13, "Bi 6p": 2, "La 5d": 1, "the rest": 3}, "shares_of_the_lowest_empty_state_percent": {"Mn 3d": 55, "O 2p": 30, "Bi 6p": 4, "La 5d": 1, "Bi 6s": 1, "the rest": 9}}, "ground_state": {"method": "r²SCAN+U", "program": "our DFT code", "energy_above_hull_meV_per_atom": 0, "magnetic_order": "antiferromagnetic"}, "notes_on_the_results": {"notes": ["The remaining notes are on the crystal's structure and ground state.", "The electrons with a U may settle in several states, and this is the lowest that a search found in this cell."]}, "run_times": {"this_property": ["Our DFT code, r²SCAN+U single point with density of states (64 atoms, 60 k-points, 320-point k-mesh for the density of states, spin-polarised): 33 min on 16 vCPUs (AMD EPYC)."]}}